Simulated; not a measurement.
{"film": "amorphous In–Ga–Zn oxide (In:Ga:Zn = 2:1:2)", "defect": "one H in an oxygen vacancy", "series": "Single H atoms in oxygen vacancies in amorphous In–Ga–Zn oxide (In:Ga:Zn = 2:1:2), from site to site", "method": "Plane-wave PAW DFT in our DFT code, at the one k-point (¼, ¼, ¼) and at the film's own fixed lattice. r²SCAN found the structures, with the middle of a smooth cutoff at 330 eV in the searches and then at 540 eV. HSE06, DD-PBE0 and HISS are single points at those structures, at 510 eV. DD-PBE0 has 1/ε∞ = 0.265 of exact exchange, by the film's calculated ε∞, and HISS is a double range-separated hybrid. An even number of electrons was relaxed without spin, and then tested for a lower magnetic state in r²SCAN, but in the hybrids only at saddles with a narrow gap. \"HSE06, relaxed\" is no single point, but has each structure converged again in HSE06. At each charge DFT relaxed starting structures about the site, and for a full shell that stayed there a learned potential proposed more. The lowest form at the site was taken, which needn't be the lowest in the cell. Where hops were searched, it then settled, step by step, into any lower minimum that it reaches with its electrons kept, either over less than 0.2 eV or, if that minimum is no hop away, by a way no higher than its lowest hop. Values are for the settled form unless they say otherwise. Only forms with the H on metal were searched, and a hydroxyl beside trapped electrons may lie lower. Further electrons count as the defect's if a metal within 4.2 Å of the H has a good share of them, so their trap may be a new bond beside it. Some starts at −1 moved metals or an O by 1 to 3 Å to make room for one, and how fast such a form arises is unknown. The learned potential followed up only the first round of those starts, and only where that gave a new or lower form. A formation energy has the Fermi level at the conduction edge, counts O from ½O₂ and H from ½H₂ at rest, and has Kumagai and Oba's correction for a charge's images. A level (q/q′) is the Fermi level at which those charges tie. Levels are counted from the same method's conduction edge in the perfect cell, with its atoms at rest, so a negative one is in the gap and a positive one in the band. That edge is at Γ, from a 2×2×2 mesh. Electrons that spread over more than a quarter of the atoms are the band's, and give no value. Atoms' shares and charges, lengths and harmonic wavenumbers are r²SCAN's. A free energy adds the ideal gas and three modes for each atom that comes or goes, and no other change in the film's vibrations or edges. To see whether the glass itself had relaxed, each full shell's form was undone, with any missing O put back in the best of up to 25 holes. A form one hop away wasn't, and may include such a gain. It's the end of one of the lowest few hops, and others may end lower. In, Ga and Zn count as bonded to O within 2.65, 2.35 and 2.5 Å, and to H within 2.45, 2.2 and 2.25. A bond to O is broken or made if it passes that by 0.15 Å on both sides. Coordinates are in Å from the O, the vacant site, the H or the middle of two H.", "film's_making": "The film is modelled by 7 cubic, periodic and stoichiometric cells of 161 atoms, with no surface and no hydrogen of their own. A learned potential cooled each from a melt, at 10 K/ps from 1,900 to 700 K, at no pressure. 1 more of this film's cells was dropped for beginning to crystallise. r²SCAN relaxed the cells to zero pressure, though a cube keeps a shear stress of about 1 GPa, and aged them: it put a vacancy (neutral, and +2) or a proton at each O, or a hydride beside each metal atom, relaxed, undid that and relaxed again, and kept any form that was over 0.04 eV lower with no O–O or metal–metal bond. A wider search can still find lower ones. A sputtered or ALD film isn't made so, and its structure may differ.", "known_errors": "At 34 sites r²SCAN's search was repeated with twice the effort and another seed. Of their 60 forms, 49 kept their energy within 0.05 eV. Seven came out lower, by up to 0.4 eV (about 30% of r²SCAN's gap), and four higher, by up to 0.75. Forms in five compositions were relaxed again in cells eight times as large, in r²SCAN at the lower cutoff and with no new search. Some bare vacancies then gave their electrons to the band, and fell by 0.4 to 1.5 eV (30% of r²SCAN's gap or more), so the small cell can hold forms that a film wouldn't. They were all three neutral ones whose filled level lay within 0.3 eV of the conduction edge, three of 13 from there to 0.7, and seven of nine at +1 within 0.6, but none of 13 deeper forms. With electrons kept at the defect, 39 levels moved by 0.05 eV (root mean square; 4% of that gap), and 81 formation energies by 0.06, but 20 others, in which more than five atoms move over 0.5 Å, by 0.18 (15%). At the same structures, 16 r²SCAN levels differed in VASP by 0.04 eV, and 40 formation energies by 0.07 (root mean squares; 3 and 5% of the gap). From each method's conduction edge, 29 levels lay on average 0.57 eV higher in r²SCAN than in the RPA with G₀W₀'s edge, and 0.40 higher in HSE06 (19 and 14% of G₀W₀'s gap). DD-PBE0's and HISS's differed from the RPA's by 2 and 5% of it (root mean squares), though their gaps are 17% wider. Those tests were made before starts that rearrange the film were added at −1. With about twice the starts, that form's energy then stayed within 0.05 eV at 11 of 16 sites, fell at two, by up to 0.7 eV (about half of r²SCAN's gap), and rose at three, by up to 0.5. In cells eight times as large, 20 forms with two electrons trapped beside one H were relaxed again too. Five of the nine whose filled level lay over r²SCAN's conduction edge or within 0.3 eV of it gave them to the band, but none of 11 deeper ones. With their electrons kept, their levels moved by 0.05 eV (root mean square; 3% of r²SCAN's gap). ", "lab_check": "We found no measured thermodynamic level or formation energy of this defect in an amorphous film, so those and their trends with composition are unchecked. In crystalline ZnO, r²SCAN makes H on an O site a shallow donor, as is observed. Five of hydrogen's harmonic wavenumbers in crystalline ZnO and In₂O₃ were 5.3% from measured ones in r²SCAN (root mean square, with the stretches' anharmonicity taken out), which just misses our bar of 5%. This defect's two were 8% low and 5% high. HSE06's gap of amorphous InGaZnO₄ is 21% under measured ones, and DD-PBE0's and HISS's are 8 to 9% over.", "cell": {"atoms": "In28 Ga14 Zn28 O91", "side_Å": 12.76, "film's_density_g/cm³": 6.03}, "site": "cell 5, site 159 (GaZn3), an O that was chosen at random, apart from its cell's others", "that_O_in_the_perfect_film": {"its_metals_(and_how_many_O_each_has)": "Ga at 1.90 Å (5 O), Zn at 2.05 Å (4 O), Zn at 2.05 Å (5 O), Zn at 2.05 Å (4 O)", "Bader_charge_e": -1.28, "electron's_potential_energy_over_the_mean_at_O_eV": 0.01, "atoms_within_3.5_Å_xyz": "O 0.00 0.00 0.00; Ga -0.92 -1.37 -0.95; Zn 2.04 -0.13 -0.15; Zn 0.03 0.27 2.03; Zn -1.35 1.42 -0.60; O -2.01 0.00 -1.87; O 2.05 0.28 1.82; O -2.27 -0.30 1.65; O 0.56 -2.96 -0.10; O -0.14 -1.63 -2.65; O 1.08 0.77 -2.86; O -0.37 2.98 -1.29; O -0.18 -1.52 2.91; O 2.83 1.80 -0.39; O 2.78 -1.49 -1.34; Zn 0.81 -2.81 1.79; O -2.37 -2.45 -0.55"}, "cell's_gap_eV": {"r²SCAN": 1.16, "HSE06": 2.26, "DD-PBE0": 3.1, "HISS": 3.17, "HSE06, relaxed": 2.3}, "calculated_static_permittivity_in_the_correction": 13.2, "charges": [{"charge": "+1", "starting_structures": "28", "hydrogen_is": "H on metal", "hydrogen": [{"nearest_O_Å": 2.633, "its_metals": "Zn at 1.65 Å (3 O), Zn at 1.67 Å (3 O)", "Bader_charge_e": -0.43}], "from_the_chosen_site_Å": 1.06, "film's_change": {"furthest_move": "Zn by 0.65 Å", "move_over_0.5_Å": "1 Zn", "bonds_made": "1 In–O and 1 Zn–O"}, "atoms_within_3.5_Å_xyz": "H 0.00 0.00 0.00; Zn 0.28 -0.31 1.60; Zn -1.27 0.51 -0.95; O 2.23 -0.58 1.27; O -0.33 2.06 -1.83; O -2.30 -1.27 0.96; O -1.76 -0.98 -2.21; Zn 2.76 -1.08 -0.54; O -1.84 1.67 1.81; O -0.05 -2.17 2.32; O 2.99 0.93 -0.91; Ga -0.97 -2.63 -1.69; O -3.12 1.05 -0.72; O 1.16 -0.22 -3.21; In 1.71 1.64 -2.47; O 0.41 0.41 3.44", "H's_wavenumbers_cm⁻¹": [1704, 862, 470], "formation_energy_eV": {"r²SCAN": 3.0, "HSE06": 3.09, "DD-PBE0": 3.47, "HISS": 3.7, "HSE06, relaxed": 3.12}, "of_which_the_images'_correction_in_r²SCAN_eV": 0.11, "to_add_for_a_free_energy_eV": {"for its H, against 0.05 bar of H₂": {"250 °C": 0.42}, "note": "Those two gases can't be in equilibrium together. In H₂, water sets a far lower potential for O, which wasn't calculated."}}, {"charge": "0", "starting_structures": "10, of which 9 gave electrons to the conduction band", "hydrogen_is": "H on metal", "hydrogen": [{"nearest_O_Å": 2.708, "its_metals": "Ga at 1.57 Å (3 O)", "Bader_charge_e": -0.42}], "trapped_electrons": {"of_the_highest_filled_level": "In with 4 O has 30% (and gains 0.51 e), Zn with 3 O has 6% (and gains 0.09 e)", "closest_of_those_metals": "In–Zn at 3.17 Å, against 3.33 in the perfect film"}, "from_the_chosen_site_Å": 0.77, "film's_change": {"furthest_move": "O by 1.82 Å", "move_over_0.5_Å": "3 O and 3 Zn", "bonds_broken": "1 In–O and 2 Zn–O", "bonds_made": "1 In–O, 2 Ga–O and 5 Zn–O"}, "trapped_electrons'_Kohn–Sham_level_eV": {"r²SCAN": -0.21, "HSE06": -0.78, "DD-PBE0": -1.55, "HISS": -1.32}, "formation_energy_eV": {"r²SCAN": 5.14, "HSE06": 5.18, "DD-PBE0": 5.23, "HISS": 5.69}}, {"charge": "−1", "starting_structures": "113, of which 70 gave electrons to the conduction band, 7 trapped their charge elsewhere in the film and 1 went to another place or bonding", "hydrogen_is": "H on metal", "hydrogen": [{"nearest_O_Å": 2.73, "its_metals": "Zn at 1.62 Å (3 O), Zn at 1.65 Å (3 O)", "Bader_charge_e": -0.42}], "trapped_electrons": {"of_the_highest_filled_level": "Ga with 3 O has 15% (and gains 0.69 e), In with 3 O has 13% (and gains 0.57 e)", "closest_of_those_metals": "Ga–In at 2.58 Å, against 3.49 in the perfect film"}, "from_the_chosen_site_Å": 1.53, "film's_change": {"furthest_move": "O by 2.22 Å", "move_over_0.5_Å": "4 O, 2 In, 1 Ga and 5 Zn", "bonds_broken": "3 In–O, 1 Ga–O and 6 Zn–O", "bonds_made": "2 In–O, 1 Ga–O and 7 Zn–O"}, "atoms_within_3.5_Å_xyz": "H 0.00 0.00 0.00; Zn 0.34 -0.75 1.39; Zn -1.22 0.21 -1.09; O -0.34 1.70 -2.10; O 2.26 -1.12 1.07; O -2.47 -1.61 0.46; O -2.14 1.34 1.69; O 2.96 0.38 -1.16; O -0.20 -2.52 1.98; O -1.66 -0.89 -2.62; O 1.66 2.34 1.51; O 0.43 -0.07 3.26; Zn 2.75 -1.64 -0.75; In 3.05 0.89 0.90; O -3.10 0.76 -0.90; In 1.63 1.06 -2.70", "H's_wavenumbers_cm⁻¹": [1835, 823, 391], "trapped_electrons'_Kohn–Sham_level_eV": {"r²SCAN": -0.69, "HSE06": -1.41, "DD-PBE0": -2.2, "HISS": -2.05, "HSE06, relaxed": -1.45}, "formation_energy_eV": {"r²SCAN": 4.45, "HSE06": 3.98, "DD-PBE0": 3.62, "HISS": 3.74, "HSE06, relaxed": 3.95}, "of_which_the_images'_correction_in_r²SCAN_eV": 0.06, "to_add_for_a_free_energy_eV": {"note": "Those two gases can't be in equilibrium together. In H₂, water sets a far lower potential for O, which wasn't calculated."}}], "level_(+1/−1)_from_the_conduction_edge_eV": {"r²SCAN": 0.73, "HSE06": 0.45, "DD-PBE0": 0.08, "HISS": 0.02, "HSE06, relaxed": 0.42}, "stable_charge_at_the_conduction_edge,_before_any_hop": {"r²SCAN": "+1", "HSE06": "+1", "DD-PBE0": "+1", "HISS": "+1", "HSE06, relaxed": "+1"}, "those_methods_agree_on_it": true, "formation_energy_of_this_site's_vacancy_with_no_H,_before_any_settling_elsewhere,_by_charge_eV": {"+2": {"r²SCAN": 2.99, "HSE06": 3.13, "DD-PBE0": 3.86, "HISS": 4.02}, "0": {"r²SCAN": 4.21, "HSE06": 4.04, "DD-PBE0": 4.08, "HISS": 4.37, "HSE06, relaxed": 4.03}}, "energy_of_filling_it_from_H₂,_for_each_H,_with_electrons_at_the_conduction_edge_eV": {"from charge 0 to +1": {"r²SCAN": -1.21, "HSE06": -0.95, "DD-PBE0": -0.61, "HISS": -0.66, "HSE06, relaxed": -0.92}, "from charge +2 to +1": {"r²SCAN": 0.01, "HSE06": -0.04, "DD-PBE0": -0.4, "HISS": -0.32}}, "repeats": [{"method": "r²SCAN in VASP 6.6.1, with its usual PAW potentials (In_d, Ga_d, Zn, O and H), at 600 eV and at the same k-point and structures. Where a filled level lies within 0.5 eV of the conduction edge, the lower of a singlet and a triplet is taken. A charged cell's PBEsol start warns of BRMIX, as it begins from neutral atoms. The gases, the alignment, the gap and the edge are VASP's own, the last two from a run at Γ alone.", "cell's_gap_eV": 1.15, "formation_energy_by_charge_eV": {"+1": 3.07, "−1": 4.54}, "level_(+1/−1)_from_the_conduction_edge_eV": 0.73}], "notes": ["At charge 0, in r²SCAN, the highest filled level lies over the conduction edge or within 0.6 eV of it, so in a larger cell the band may take its electrons.", "At charge 0, relaxing in HSE06 led to another structure, with a move of 0.6 Å, so that has no value.", "At charge −1, a start whose charge was trapped further off, and so doesn't count as this defect's, lay 0.2 eV lower in the search.", "At charge −1, the film doesn't go back once the defect is undone, but in r²SCAN stays 0.18 eV over where it began."], "note_on_the_runs": "A run of rough relaxations has up to four, with the time of all and the steps of the longest.", "run_times": ["rough r²SCAN relaxations of a search, in our DFT code, 14 runs (161 atoms): 68 to 443 s each on 8 vCPUs (AMD EPYC).", "relaxations with a learned potential, and not DFT, 2 runs (161 atoms): 7 s each on one shared H100.", "rough r²SCAN relaxations of a search, in our DFT code, 58 runs (161 atoms): 101 to 2,719 s each on 4 vCPUs (AMD EPYC, AMD EPYC 9755, Intel Xeon).", "r²SCAN relaxation and single point, in our DFT code, 6 runs (161 atoms): 124 to 901 s each on 8 vCPUs (AMD EPYC, AMD EPYC 9755).", "single points in HSE06, DD-PBE0, HISS, with the search for lower states, in our DFT code, 3 runs (161 atoms): 43 to 129 s each on one H100.", "HSE06 relaxation and single point, in our DFT code, 3 runs (161 atoms): 26 to 61 s each on one H100.", "single points in HSE06, DD-PBE0, HISS, with the search for lower states, in our DFT code, 2 runs (161 atoms): 42 to 45 s each on one H200.", "HSE06 relaxation and single point, in our DFT code, 2 runs (161 atoms): 20 s each on one H200.", "r²SCAN force constants by finite differences, in our DFT code, 3 runs (161 atoms): 233 to 312 s each on 8 vCPUs (AMD EPYC, AMD EPYC 9755).", "the molecule O₂ in each method, in our DFT code (2 atoms): 48 s on one H200.", "the molecule H₂ in each method, in our DFT code (2 atoms): 104 s on one H200.", "single points in r²SCAN, HSE06, DD-PBE0, HISS, with the search for lower states, in our DFT code (161 atoms): 113 s on one H200.", "single points in HSE06, with the search for lower states, in our DFT code (161 atoms): 37 s on one H200."]}